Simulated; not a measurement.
{"formula": "Cr3Fe2N", "space_group": "P4_12_12", "property": "magnetic moments under pressure", "method": {"name": "r²SCAN, from cells of slightly less and more volume with the shape and atoms relaxed, at 0 K", "program": "dft", "known_error": "In our tests of r²SCAN on three strongly magnetic metals, the net moment's fall with pressure was within 12% of the measured one in two of them, but three times too small in YFe₂, and in 29 crystals whose d ln m/d ln V was 1 or more, another meta-GGA found no magnetic order in half, and typically differed by a factor of two in the rest."}, "notes": ["r²SCAN can give V, Cr or Mn moments that are too large, or that the real metal lacks, and may then make it far too soft. In one test, on ten metals in which a third or more of the atoms were of those elements and had at least 1 μB, three bulk moduli were 24 to 43% below the measured ones, and the rest within 18%.", "The remaining notes are on the crystal's structure and ground state.", "A non-collinear magnetic order, of which none was calculated, may be lower.", "r²SCAN can give a metal moments that are too large, or that the real one lacks, and can choose the wrong order.", "r²SCAN puts the magnetic metals Cr, Fe and Co too low in energy beside many of their compounds, so this crystal's energy above the hull may be too high."], "structure": {"cell": {"a": 6.477, "c": 6.353}, "sites": [["Cr", "4a", 0.0383, 0.0383, 0], ["Cr", "8b", 0.1267, 0.2904, 0.3271], ["Fe", "8b", 0.0606, 0.6814, 0.2096], ["N", "4a", 0.6324, 0.6324, 0]], "relaxed_in": "r²SCAN", "starting_structure": "a calculated one from the Alexandria database"}, "values": {"log_moment_slope_with_log_volume": 1.69, "hydrostatic_bulk_modulus_GPa": 130}, "ground_state": {"method": "r²SCAN", "program": "dft", "energy_above_hull_meV_per_atom": 238, "magnetic_order": "ferrimagnetic"}, "notes_on_the_results": {"notes": ["With 2% less and more volume (steps of 0.02 in ln V), and the shape and atoms relaxed, in the same magnetic order, the pressure changes by +2.70 and −2.50 GPa, which is a bulk modulus of 130 GPa. Each 1% of volume changes a by 0.35% and c by 0.31%.", "The integral of the spin density's size, which is 2.15 μB per atom, changes by −3.49% when squeezed and by +3.27% when stretched, so d ln m/d ln V is 1.69. The net moment changes by −0.012 and +0.007 μB per formula unit.", "The remaining notes are on the crystal's structure and ground state.", "The crystal's relaxation began in space group P4_132 with 24 atoms in the primitive cell, and didn't keep that symmetry."]}, "run_times": {"this_property": ["r²SCAN relaxation in a fixed cell, 5 runs (24 atoms, 320 k-points, spin-polarised): from 41 s (2 steps) to 2.4 min (6 steps) on 16 vCPUs, summing to 6.4 min."]}}